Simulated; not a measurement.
{"formula": "K2AuBr2Cl2", "space_group": "Fmmm", "property": "band gap", "method": {"name": "HSE06, without phonons or spin–orbit coupling, but for the values that name the coupling", "program": "dft", "known_error": "We have no test on such magnets, and in our tests on 44 magnetic insulators of 3d metals HSE06 missed the measured gap by 0.7 eV on average."}, "notes": ["Whether the gap is direct is judged in the zone of the magnetic cell, which is twice as large as the crystal's primitive cell and folds its bands.", "That is with the moments along c, and is only an estimate, since a magnet's band edges may be other states in the two methods.", "The remaining notes are on the crystal's structure and ground state.", "r²SCAN+rVV10 can choose the wrong magnetic order, or give one to a crystal that really has none."], "caution": "The crystal's structure or ground state is in some doubt; see the notes after the results.", "values": {"band_gap_eV": 1.32, "gap_type": "indirect", "least_direct_gap_eV": 1.57, "band_gap_with_spin_orbit_eV": 1.31, "sizes_of_the_largest_moments_within_atomic_spheres_μB": {"Au": 0.4, "Br": 0.12}}, "structure": {"cell": {"a": 8.15, "b": 9.592, "c": 10.882}, "sites": [["K", "8f", 0.25, 0.25, 0.25], ["Au", "4a", 0, 0, 0], ["Br", "8h", 0, 0.2707, 0], ["Cl", "8i", 0, 0, 0.2221]], "relaxed_in": "r²SCAN+rVV10", "starting_structure": "a calculated one from the Alexandria database"}, "ground_state": {"method": "r²SCAN+rVV10", "program": "dft", "energy_above_hull_meV_per_atom": 43, "band_gap_eV": 0.47, "band_gap_with_spin_orbit_eV": 0.46, "magnetic_order": "antiferromagnetic"}, "notes_on_the_results": {"notes": ["The gap with spin–orbit coupling is HSE06's, less the 0.01 eV that the coupling takes from the gap in r²SCAN+rVV10 on this structure.", "The remaining notes are on the crystal's structure and ground state.", "A non-collinear magnetic order, of which none was calculated, is likely to be lower."]}, "run_times": {"this_property": ["HSE06 single point with band energies (14 atoms, 18 k-points, bands at 6 k-points, spin-polarised): 35 s on 16 vCPUs (Intel Xeon)."]}}